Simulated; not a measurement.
{"formula": "Cs4Ce3AgS8", "space_group": "R-3m", "property": "electric field gradients and quadrupole couplings", "method": {"name": "r²SCAN+rVV10", "program": "dft", "known_error": "In our tests on 74 crystals, none a known magnet or with a U, 83 quadrupole couplings lay typically 10% from the measured ones, but small ones can be far off, and in four salts with nearly degenerate d orbitals Fe's Mössbauer splittings were mostly 1.6 to 3 times too large."}, "notes": ["Spin–orbit coupling is left out, which can move the gradients at and beside Ce. In our tests it moved some heavy elements' by next to nothing, and Bi's in Bi₂Se₃ by over half.", "The gradients are those of the magnetic state, whose order, uneven filling of the orbitals or slight distortion can give a site a gradient or an asymmetry that the structure's symmetry forbids.", "The remaining notes are on the crystal's structure and ground state.", "r²SCAN leaves the 4f electron of trivalent Ce at the Fermi level, which can make an insulator a metal. A partly filled 4f shell has several states in r²SCAN, and a calculation can end in one that is up to 0.1 eV per atom above the lowest.", "r²SCAN+rVV10 can give a metal moments that are too large, or that the real one lacks, and can choose the wrong order."], "caution": "Some of these results are doubtful; see the notes after them.", "structure": {"cell": {"a": 8.269, "c": 24.013}, "sites": [["Cs", "3a", 0, 0, 0], ["Cs", "9e", 0.5, 0, 0], ["Ag", "3b", 0, 0, 0.5], ["Ce", "9d", 0.5, 0, 0.5], ["S", "6c", 0, 0, 0.2293], ["S", "18h", 0.16, 0.84, 0.1055]], "relaxed_in": "r²SCAN+rVV10", "starting_structure": "a calculated one from the Alexandria database"}, "values": {"sites": null}, "ground_state": {"method": "r²SCAN+rVV10", "program": "dft", "energy_above_hull_meV_per_atom": 63, "magnetic_order": "ferromagnetic", "kind_of_order_is_decided_in_this_method": false}, "notes_on_the_results": {"notes": ["The gradients are for atoms at rest. Vzz is the tensor's principal value of largest size, in 10²¹ V/m², and η its asymmetry. C_Q is the size of eQVzz/h, for ³³S, which has spin 3/2 and Q = −69.4 mb (Stone, IAEA, INDC(NDS)-0833, 2021). A site's number counts its element's sites in the structure's order. None is given as a value, since a gradient at S didn't settle.", "The gradient at S1 didn't settle, since its Vzz of about +0.01 changes by 0.07 on a coarser mesh of k-points.", "The gradient at S2 didn't settle, since its Vzz of about +1.00 changes by 0.46 on a coarser mesh of k-points.", "Vzz at other sites: Cs1 −19.2, Cs2 −16.2, Ag +3.11, Ce +8.68. Vzz at Ce is unsure, since the f shell may be partly filled, and this calculation can't be relied on for which of its orbitals are filled.", "At another element's site that isn't called unsure, a coarser mesh of k-points may change the gradient by up to a quarter, or by 0.04 × 10²¹ V/m² where it is small.", "The remaining notes are on the crystal's structure and ground state.", "The magnetic order is undecided, since the lowest states are too close to rank with confidence.", "The ground state's Fermi level lies less than 0.1 eV below a gap of about 0.4 eV, with 2 holes between them for every 16 atoms."]}, "run_times": {"this_property": ["r²SCAN+rVV10 single point with electric field gradients, 2 runs (16 atoms, spin-polarised): 1.9 min (432 k-points) and 2.8 min (200 k-points) on 16 vCPUs."]}}